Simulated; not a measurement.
{"series": "Core levels after a step on amorphous SiO₂ with 4.1 OH per nm²: Si₂Cl₆ loses one Cl after another, the first as it arrives from the gas", "what_changes": "the number of ligands already lost", "about": "These values are gathered from the members' own records, and the series may have further members that aren't given here. A pair of members is compared in the methods that have both. The methods disagree on it if two put it in opposite orders, each by more than any stated margin, and it's otherwise too close to tell if one is within that margin. Signs are counted likewise. A percentage is null where the mean size is within the margin. Agreement between methods doesn't show that they're right.", "quantities": [{"quantity": "Si 2p3/2 binding energy from the clean face's vacuum level, in eV", "methods_and_checks": ["Plane-wave PAW DFT in VASP 6.6.1, as the difference of total energies with and without a core hole, corrected on a surface for the hole's periodic images. Each functional takes the same structure, which r²SCAN+rVV10 in our DFT code relaxed, mostly from a learned potential's proposal. Each element's binding energies are tied to one measured line, so the functionals' agreement on their size shows little, and it's their changes between members that test them. The runs have a frozen core, and on our test molecules r²SCAN's 2p shifts of Al, Si, P and S were on average 6 to 7% larger than all-electron PySCF's, by up to 0.6 eV, and some metals' were off by as large a share or more. A small shift whose initial- and final-state parts nearly cancel can be off by a larger one. A member with unlike atoms of an element gives the sort that its note names. Unless the quantity names an element, that atom can be of another element from one member to the next, as the one that binds comes first. Outside metals each face has its own zero, its vacuum level, so a change of binding energy between faces includes that of their potentials, and spectra wouldn't show it as it stands. Members can differ in their site and coverage, and their own records have the known errors."], "members": [{"member": "0", "note": "2p3/2 of Si in Cl5Si2, bonded to 2 Cl and Si, and to O of the surface; its sort is unchecked against measurements", "r²SCAN": 108.57, "HSE06": 108.68, "PBEsol": 108.39}, {"member": "1", "note": "2p3/2 of Si in Cl4Si2, bonded to Cl and Si, and to 2 O of the surface; its sort is unchecked against measurements", "r²SCAN": 108.55, "HSE06": 108.66, "PBEsol": 108.36}, {"member": "2", "note": "2p3/2 of Si in Cl3Si2, bonded to Si, and to 3 O of the surface; its sort is unchecked against measurements", "r²SCAN": 108.75, "HSE06": 108.87, "PBEsol": 108.56}], "agreement": {"margin": 0.1, "all methods": {"on_each_member's_sign": {"agree": 3, "disagree": 0}, "on_each_pair's_order": {"agree": 2, "disagree": 0, "too_close_to_tell": 1}}, "HSE06 against r²SCAN": {"on_each_member's_sign": {"agree": 3, "disagree": 0}, "on_each_pair's_order": {"agree": 2, "disagree": 0, "too_close_to_tell": 1}, "mean_difference": 0.113, "mean_absolute_difference_as_percent_of_the_mean_size": 0.1, "mean_absolute_difference_in_changes_between_members_as_percent_of_their_mean_size": 5.0}, "PBEsol against r²SCAN": {"on_each_member's_sign": {"agree": 3, "disagree": 0}, "on_each_pair's_order": {"agree": 2, "disagree": 0, "too_close_to_tell": 1}, "mean_difference": -0.187, "mean_absolute_difference_as_percent_of_the_mean_size": 0.2, "mean_absolute_difference_in_changes_between_members_as_percent_of_their_mean_size": 5.0}}}, {"quantity": "Cl 2p3/2 binding energy from the clean face's vacuum level, in eV", "methods_and_checks": ["Plane-wave PAW DFT in VASP 6.6.1, as the difference of total energies with and without a core hole, corrected on a surface for the hole's periodic images. Each functional takes the same structure, which r²SCAN+rVV10 in our DFT code relaxed, mostly from a learned potential's proposal. Each element's binding energies are tied to one measured line, so the functionals' agreement on their size shows little, and it's their changes between members that test them. The runs have a frozen core, and on our test molecules r²SCAN's 2p shifts of Al, Si, P and S were on average 6 to 7% larger than all-electron PySCF's, by up to 0.6 eV, and some metals' were off by as large a share or more. A small shift whose initial- and final-state parts nearly cancel can be off by a larger one. A member with unlike atoms of an element gives the sort that its note names. Unless the quantity names an element, that atom can be of another element from one member to the next, as the one that binds comes first. Outside metals each face has its own zero, its vacuum level, so a change of binding energy between faces includes that of their potentials, and spectra wouldn't show it as it stands. Members can differ in their site and coverage, and their own records have the known errors."], "members": [{"member": "0", "note": "2p3/2 of Cl in Cl5Si2, bonded to Si; its sort is unchecked against measurements", "r²SCAN": 205.85, "HSE06": 205.84, "PBEsol": 205.77}, {"member": "1", "note": "2p3/2 of Cl in Cl4Si2, bonded to Si; its sort is unchecked against measurements", "r²SCAN": 205.74, "HSE06": 205.75, "PBEsol": 205.67}, {"member": "2", "note": "2p3/2 of Cl in Cl3Si2, bonded to Si; its sort is unchecked against measurements", "r²SCAN": 205.89, "HSE06": 205.91, "PBEsol": 205.82}], "agreement": {"margin": 0.1, "all methods": {"on_each_member's_sign": {"agree": 3, "disagree": 0}, "on_each_pair's_order": {"agree": 1, "disagree": 0, "too_close_to_tell": 2}}, "HSE06 against r²SCAN": {"on_each_member's_sign": {"agree": 3, "disagree": 0}, "on_each_pair's_order": {"agree": 1, "disagree": 0, "too_close_to_tell": 2}, "mean_difference": 0.00667, "mean_absolute_difference_as_percent_of_the_mean_size": 0.0, "mean_absolute_difference_in_changes_between_members_as_percent_of_their_mean_size": null}, "PBEsol against r²SCAN": {"on_each_member's_sign": {"agree": 3, "disagree": 0}, "on_each_pair's_order": {"agree": 1, "disagree": 0, "too_close_to_tell": 2}, "mean_difference": -0.0733, "mean_absolute_difference_as_percent_of_the_mean_size": 0.0, "mean_absolute_difference_in_changes_between_members_as_percent_of_their_mean_size": null}}}, {"quantity": "shift from the substrate's own line, of a surface atom that the species has changed, in eV", "methods_and_checks": ["Plane-wave PAW DFT in VASP 6.6.1, as the difference of total energies with and without a core hole, corrected on a surface for the hole's periodic images. Each functional takes the same structure, which r²SCAN+rVV10 in our DFT code relaxed, mostly from a learned potential's proposal. Each element's binding energies are tied to one measured line, so the functionals' agreement on their size shows little, and it's their changes between members that test them. The runs have a frozen core, and on our test molecules r²SCAN's 2p shifts of Al, Si, P and S were on average 6 to 7% larger than all-electron PySCF's, by up to 0.6 eV, and some metals' were off by as large a share or more. A small shift whose initial- and final-state parts nearly cancel can be off by a larger one. A member with unlike atoms of an element gives the sort that its note names. Unless the quantity names an element, that atom can be of another element from one member to the next, as the one that binds comes first. Outside metals each face has its own zero, its vacuum level, so a change of binding energy between faces includes that of their potentials, and spectra wouldn't show it as it stands. Members can differ in their site and coverage, and their own records have the known errors."], "members": [{"member": "0", "note": "1s of surface O bonded to Si, and to Si of the species; its sort is unchecked against measurements", "r²SCAN": 0.09, "HSE06": 0.09, "PBEsol": 0.09}, {"member": "1", "note": "1s of surface O bonded to Si, and to Si of the species; its sort is unchecked against measurements", "r²SCAN": -0.03, "HSE06": -0.01, "PBEsol": -0.01}, {"member": "2", "note": "1s of surface O bonded to Si, and to Si of the species; its sort is unchecked against measurements", "r²SCAN": 0.05, "HSE06": 0.07, "PBEsol": 0.05}], "agreement": {"margin": 0.1, "all methods": {"on_each_member's_sign": {"agree": 0, "disagree": 0, "too_close_to_tell": 3}, "on_each_pair's_order": {"agree": 0, "disagree": 0, "too_close_to_tell": 3}}, "HSE06 against r²SCAN": {"on_each_member's_sign": {"agree": 0, "disagree": 0, "too_close_to_tell": 3}, "on_each_pair's_order": {"agree": 0, "disagree": 0, "too_close_to_tell": 3}, "mean_difference": 0.0133, "mean_absolute_difference_as_percent_of_the_mean_size": null, "mean_absolute_difference_in_changes_between_members_as_percent_of_their_mean_size": null}, "PBEsol against r²SCAN": {"on_each_member's_sign": {"agree": 0, "disagree": 0, "too_close_to_tell": 3}, "on_each_pair's_order": {"agree": 0, "disagree": 0, "too_close_to_tell": 3}, "mean_difference": 0.00667, "mean_absolute_difference_as_percent_of_the_mean_size": null, "mean_absolute_difference_in_changes_between_members_as_percent_of_their_mean_size": null}}}]}